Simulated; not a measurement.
{"formula": "Fe4Pt5Au", "space_group": "P4/mmm", "property": "electric field gradients and quadrupole couplings", "method": {"name": "r²SCAN", "program": "dft", "known_error": "These runs use the DFT code's usual PAW data, as the ground state did."}, "notes": ["The gradients are for atoms at rest. Vzz is the tensor's principal value of largest size. A coupling is the size of eQVzz/h, for the isotope's tabulated quadrupole moment Q (Stone, IAEA, INDC(NDS)-0833, 2021). A site's number counts its element's sites in the structure's order.", "Spin–orbit coupling is left out, which can move the gradients at and beside Pt and Au. In our tests it moved some heavy elements' by next to nothing, and Bi's in Bi₂Se₃ by over half.", "The gradients are those of the magnetic state, whose order, uneven filling of the orbitals or slight distortion can give a site a gradient or an asymmetry that the structure's symmetry forbids. Where it makes a site's atoms differ, the largest is given. An NQR line leaves out the hyperfine field of that order, which would split it.", "The remaining notes are on the crystal's structure and ground state.", "r²SCAN puts the magnetic metals Cr, Fe and Co too low in energy beside many of their compounds, so one that has been made can seem unstable, most of all where that element is among its competing phases.", "r²SCAN can give a metal moments that are too large, or that the real one lacks, and can choose the wrong order."], "caution": "The crystal's structure or ground state is in some doubt; see the notes after the results.", "structure": {"cell": {"a": 2.754, "c": 19.035}, "sites": [["Fe", "2g", 0, 0, 0.097], ["Fe", "2g", 0, 0, 0.2915], ["Pt", "1c", 0.5, 0.5, 0], ["Pt", "2h", 0.5, 0.5, 0.194], ["Pt", "2h", 0.5, 0.5, 0.3849], ["Au", "1b", 0, 0, 0.5]], "relaxed_in": "r²SCAN", "starting_structure": "a calculated one from the Alexandria database"}, "values": {"sites": {"Fe1": {"Vzz_1e21_V_per_m2": 2.62, "asymmetry": 0.0}, "Fe2": {"Vzz_1e21_V_per_m2": 1.97, "asymmetry": 0.0}, "Pt1": {"Vzz_1e21_V_per_m2": 7.64, "asymmetry": 0.0}, "Pt2": {"Vzz_1e21_V_per_m2": 6.94, "asymmetry": 0.0}, "Pt3": {"Vzz_1e21_V_per_m2": 8.47, "asymmetry": 0.0}, "Au": {"Vzz_1e21_V_per_m2": 2.24, "asymmetry": 0.0, "Vzz_axis": "along c", "isotope": "197Au", "quadrupole_coupling_size_MHz": 29.6, "highest_NQR_line_MHz": 14.8}}}, "ground_state": {"method": "r²SCAN", "program": "dft", "energy_above_hull_meV_per_atom": 19, "magnetic_order": "ferromagnetic", "kind_of_order_is_decided_in_this_method": false}, "notes_on_the_results": {"notes": ["By Löwdin's projections in the DFT code, Au's d orbitals hold 9.71 electrons, and dxy + dx²−y² − (dxz + dyz)/2 − dz² is 0.00, with z along the axis of Vzz. These counts move charge from anions to cations, so they compare only between sites with like neighbours, and to about 0.03 electron. A positive imbalance makes Vzz more positive, but uneven p orbitals, which aren't counted, often outweigh it.", "The gradient at Pt1, Pt2 and Pt3 is what is left of large parts that cancel.", "The gradient at Au is less sure than the known error says. Those of linear gold(I) were 11 to 38% too small, and those of square-planar gold(III) up to 1.9 mm/s off, most of all where the measured one is near zero.", "At Fe1, Fe2, Pt1, Pt2 and Pt3, a coarser mesh of k-points may change the gradient by up to a quarter, or by 0.04 × 10²¹ V/m² where it is small.", "We haven't compared a gradient at Pt1, Pt2 and Pt3 with measurement, so the known error doesn't cover it.", "The remaining notes are on the crystal's structure and ground state.", "The magnetic order is undecided, since the lowest states are too close to rank with confidence."]}, "run_times": {"this_property": ["r²SCAN single point with electric field gradients (10 atoms, 2,646 k-points, spin-polarised): 2.5 min on 16 vCPUs (Intel Xeon).", "r²SCAN single point with electric field gradients on a coarser k-mesh as a check (10 atoms, 1,296 k-points, spin-polarised): 2.6 min on 4 vCPUs (Intel Xeon).", "r²SCAN single point (10 atoms, 648 k-points, spin-polarised): 37 s on 16 vCPUs (AMD EPYC).", "Together these used 61 vCPU-minutes."]}}